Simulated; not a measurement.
{"formula": "Cs2AuH5", "space_group": "I4mm", "property": "refractive index and optical absorption", "method": {"name": "r²SCAN by independent particles, moved to HSE06's gap, without excitons, local fields, phonons or spin–orbit coupling", "program": "dft", "known_error": "In our tests on 54 crystals with direct gaps over 1.2 eV, it missed the refractive index measured below the gap by 3% on average, while Abbe numbers were about a quarter too high, and absorption near the edge was often only half the measured."}, "notes": ["If p, d or f levels of Au form a band edge, spin–orbit coupling mixes them, which can brighten a weak or forbidden transition, though not one that parity forbids, and can shrink the spread between polarisations.", "The onsets share the error of HSE06's gap. In our tests on 150 semiconductors to which it gave 1 to 4 eV, HSE06 missed the measured gap by 0.3 eV on average, and was up to about 1 eV too narrow in ionic ones.", "Coordinates of k are in the reciprocal axes of the conventional cell.", "The remaining notes are on the crystal's structure and ground state.", "The gap in r²SCAN is typically 20 to 30% too narrow, by our tests."], "structure": {"cell": {"a": 6.28, "c": 9.416}, "sites": [["Cs", "4b", 0, 0.5, 0], ["Au", "2a", 0, 0, 0.2383], ["H", "2a", 0, 0, 0.0325], ["H", "8c", 0.1836, 0.1836, 0.2534]], "relaxed_in": "r²SCAN", "starting_structure": "a calculated one from the Alexandria database"}, "values": {"refractive_index_at_long_wavelengths": 1.79, "electronic_permittivity": 3.19, "refractive_index_at_589_nm": 1.89, "refractive_index_at_589_nm_by_polarisation": {"across c": 1.81, "along c": 2.04}, "birefringence_at_long_wavelengths": 0.1, "birefringence_at_589_nm": 0.224, "abbe_number": null, "onset_of_direct_absorption_at_1_per_μm_eV": 2.32, "onset_above_band_gap_eV": 0.03, "onset_of_direct_absorption_at_10_per_μm_eV": 3.54, "direct_absorption_at_589_nm_per_μm": 0, "efficiency_of_an_ideal_solar_cell_0.5_μm_thick_by_direct_absorption_percent": 14.7}, "ground_state": {"method": "r²SCAN", "program": "dft", "energy_above_hull_meV_per_atom": 8, "magnetic_order": "none"}, "notes_on_the_results": {"notes": ["Every transition is moved up by 0.62 eV, which makes the least direct gap 2.29 eV, as in HSE06. That is also its band gap.", "The transition across r²SCAN's least direct gap, at the zone-boundary point k = (0.5, 0.5, 0.5), is weak: its Kane energy 2|p|²/m is 0.22 eV, as a mean over polarisations (0.00 across c and 0.66 along c). The first transition at that point whose mean Kane energy is 1 eV or more lies 2.51 eV higher.", "Some polarisation reaches 1 per μm at 2.29 eV, and at 2.66 eV all of them do, a spread of 0.37 eV. By axis, it is first reached at 2.66 eV across c and 2.29 eV along c.", "Up to 9 eV, the mean ε₂, smoothed by 0.1 eV, has peaks of 1.1 at 3.6 eV, 2.0 at 4.3 eV, 3.7 at 6.0 eV and 2.4 at 7.6 eV.", "The mean index rises by 0.0648 from 656 to 486 nm, for an Abbe number of 13.7, which doesn't count, since the crystal absorbs at or near those wavelengths.", "Sunlight (AM1.5G) offers 9.1 mA/cm² above the band gap of 2.29 eV, of which a film 500 nm thick on a mirror, with no reflection at its front, absorbs 8.1. With only the radiative loss of a perfect absorber with that gap, a film's efficiency would be 14.7%."]}, "run_times": {"this_property": ["HSE06 single point with band energies (8 atoms, 75 k-points, bands at 4 k-points): 16 s on 16 vCPUs (Intel Xeon).", "r²SCAN single point with independent-particle optics (8 atoms, 5×5×5 k-mesh, 56 bands, k·p interpolation between the k-points): 14 s on 4 vCPUs (AMD EPYC).", "r²SCAN single point with independent-particle optics (8 atoms, 5×5×5 k-mesh, 1 k-point for the optics, 15 empty bands): 5 s on 4 vCPUs (AMD EPYC).", "Together these used 5.5 vCPU-minutes."]}}